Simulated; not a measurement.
{"material": "amorphous SiO₂/largely crystalline HfO₂ with an oxide layer of 50% Rb and 50% Ta", "family": "dipole layers between amorphous silica and largely crystalline hafnia", "design": {"dopant": "Rb", "codopant": "Ta", "share": 50}, "added_cations_1e14_per_cm2": {"Rb": 3.63, "Ta": 3.63}, "method": "Learned potentials made this structure. NEP89 quenched the two films, and PET-MAD relaxed them, and then, with every mass set to 25 u, melted the middle of the stack at 5000 K, held it at 3200 K for 4.5 ps, cooled it to 1400 K in 9 ps and then to 100 K, and relaxed it. r²SCAN at 500 eV (PAW, Γ point, dipole correction) then relaxed it for up to 12 steps, towards 0.12 eV/Å. Atoms tagged 0 stayed where the potentials put them, and those tagged 2 moved as one body. The undoped stacks' and crystalline oxides' values were calculated beforehand in the DFT code, with the same PAW files. A threshold shift is the vacuum step of a blank, which is the same stack with a layer of HfO₂, less this stack's.", "check_against_measurements": "This method missed its check: for six elements, differences between mean shifts were 0.32 V off, where 0.25 was allowed and predicting no change gives 0.44. That supports a large change's direction, and not its size. The other quantities are unchecked. No measured shift was compared for Rb.", "limits": "There is no silicon channel, gate metal or fixed charge, and the layer was put at the interface by hand. The potentials have no explicit long-range electrostatics. PET-MAD's energies favour large dipoles more than r²SCAN's do, so it probably exaggerates differences between layers. The slab's free faces can set its gap. The melt's height is fixed by an assumed volume for each oxide, which the added thickness mostly repeats.", "note": "This is one small glass. Its step scatters from glass to glass by 0.6 to 1.2 V, depending on the layer, so only the mean of many is a prediction. A state's shares are as the DFT code divides it among the atoms, and another division would give other shares.", "zero_of_the_shifts": "The blank only adds HfO₂ to HfO₂, which should shift nothing, yet its vacuum step lies 0.26 ± 0.05 V from that of the stack with no layer, for an unknown cause. So the zero of these shifts is unsure by about that much, and those from the blank were mostly more negative than the measured ones.", "threshold_shift_of_all_cells_V": {"mean": -1.18, "standard_error": 0.084, "cells": 128, "mean_from_the_stack_with_no_layer": -0.916}, "r2SCAN": {"vacuum_step_hafnia_less_silica_eV": -1.135, "slab_gap_eV": 3.8, "highest_filled_state_shares": {"Si": 0.05, "O": 0.94, "Hf": 0.0, "Rb": 0.01, "Ta": 0.0}, "lowest_empty_state_shares": {"Si": 0.0, "O": 0.36, "Hf": 0.15, "Rb": 0.0, "Ta": 0.48}, "threshold_shift_V": -0.492, "largest_force_left_eV_per_angstrom": 0.143, "dopants": {"Rb": {"effective_coordination_number": 5.14, "oxygen_bond_angstrom": 2.985, "share_of_its_oxygens_on_Si": 0.74, "share_of_its_oxygens_on_Hf": 0.26}, "Ta": {"effective_coordination_number": 4.86, "oxygen_bond_angstrom": 1.916, "share_of_its_oxygens_on_Si": 0.21, "share_of_its_oxygens_on_Hf": 0.68}}, "Si_O_Si_bridges": 44, "oxygens_on_one_Si": 8, "O_O_bonds": 0}, "structure_from_the_learned_potentials": {"cell_angstrom": [10.5, 10.5, 30.0], "elements": "Si Si O O Si O O Si O Si Si Si O O O O Si Si O O O O Si O O O O O Si O Si O O O O O Si O Si O Si O O O O O O O O O Si O Si Si Si Si O Si O O O O O Si Si O O O O O O Si O O O O O O Hf O O O O O Hf O O Hf O Hf O O Hf O O O Hf Hf O Hf Hf O O Hf O O O O Hf Hf O Hf Hf Hf O O O O Hf O O O O O O O Hf O Hf Hf O O Hf O O O O Hf Hf Hf O Hf O O Rb O Rb O Ta O O Ta O O O Ta O O O Rb O O Rb Ta", "tags": "10011110111001011101001010100101101010011100011111101000111000010011101011221221211222222111112112122221121222212121111222111111212221212121112211111111111111111111", "positions_angstrom": [[1.363, 2.688, 16.377], [10.06, 7.42, 6.489], [2.42, 7.739, 7.627], [3.177, 8.076, 9.996], [10.469, 10.335, 14.449], [0.743, 3.334, 9.775], [6.416, 4.784, 10.749], [6.4, 3.985, 7.035], [5.172, 10.472, 10.789], [2.203, 1.842, 13.491], [8.29, 2.16, 11.669], [7.18, 6.887, 6.183], [9.618, 8.591, 7.541], [4.959, 2.461, 11.046], [2.889, 2.609, 8.551], [0.88, 9.442, 10.06], [0.471, 3.218, 11.38], [7.686, 4.48, 9.801], [6.654, 5.325, 6.093], [10.471, 4.743, 11.729], [2.307, 5.9, 5.832], [6.117, 7.909, 5.452], [5.012, 4.102, 11.336], [0.992, 3.598, 7.025], [3.975, 4.541, 10.16], [8.722, 7.001, 5.623], [9.524, 7.139, 11.946], [6.251, 1.048, 8.599], [8.091, 9.01, 7.906], [8.312, 3.127, 10.35], [3.432, 8.661, 8.478], [2.589, 0.916, 10.633], [1.136, 0.664, 13.733], [0.709, 1.144, 8.473], [8.766, 5.695, 9.914], [4.889, 4.062, 7.605], [10.021, 6.035, 10.844], [2.571, 5.163, 8.306], [4.986, 8.916, 6.077], [1.546, 8.055, 12.147], [1.68, 0.22, 9.452], [9.877, 9.322, 13.283], [0.806, 8.001, 5.585], [0.138, 6.085, 7.25], [6.625, 2.439, 6.454], [8.509, 8.525, 16.252], [7.644, 0.776, 11.049], [2.271, 2.597, 14.956], [9.207, 5.802, 15.791], [0.757, 6.752, 10.06], [1.624, 8.051, 10.516], [2.778, 10.134, 8.47], [0.094, 7.924, 12.878], [1.266, 2.675, 8.36], [3.678, 4.028, 8.671], [6.469, 0.862, 6.974], [4.756, 4.549, 12.812], [4.078, 1.139, 11.312], [9.945, 2.034, 11.8], [7.447, 4.266, 8.234], [7.717, 10.283, 6.918], [4.834, 8.659, 7.683], [3.55, 8.438, 5.39], [6.623, 0.196, 9.948], [1.484, 5.181, 7.08], [7.299, 7.582, 7.668], [1.739, 2.96, 12.389], [7.498, 9.418, 9.383], [9.25, 0.59, 15.169], [5.354, 0.035, 6.05], [3.625, 1.215, 12.919], [2.321, 7.546, 6.012], [2.69, 4.317, 20.928], [7.409, 4.119, 17.153], [3.719, 4.35, 24.559], [6.164, 7.844, 24.606], [3.029, 8.087, 17.328], [6.484, 6.092, 22.794], [7.601, 0.844, 23.074], [6.01, 7.973, 17.22], [3.763, 6.089, 22.598], [7.902, 4.378, 20.931], [2.657, 7.873, 20.869], [9.018, 9.592, 22.597], [7.602, 4.343, 23.08], [8.972, 7.844, 24.555], [3.718, 0.845, 24.549], [2.353, 7.841, 23.076], [6.159, 0.839, 24.599], [1.435, 4.211, 19.21], [2.27, 9.783, 19.128], [4.898, 10.15, 18.598], [9.189, 9.574, 20.409], [10.401, 7.799, 20.082], [8.966, 0.846, 24.55], [10.496, 0.798, 20.718], [1.678, 7.842, 18.922], [10.266, 6.092, 24.183], [7.157, 0.818, 17.211], [2.353, 4.343, 23.08], [5.018, 9.59, 24.178], [6.483, 2.594, 22.792], [1.238, 9.592, 22.796], [6.602, 4.301, 19.258], [0.092, 2.57, 18.955], [6.163, 4.339, 24.61], [5.384, 2.633, 18.882], [9.012, 2.597, 22.598], [5.015, 6.09, 24.186], [2.349, 0.844, 23.078], [3.762, 2.6, 22.599], [9.279, 6.047, 20.461], [7.604, 7.842, 23.08], [4.077, 2.581, 20.537], [1.234, 6.091, 22.789], [7.922, 0.772, 20.897], [5.123, 7.985, 20.426], [10.16, 10.245, 18.534], [9.31, 2.611, 20.552], [8.97, 4.35, 24.556], [3.766, 9.59, 22.593], [1.232, 2.592, 22.789], [2.607, 0.862, 20.96], [5.193, 4.31, 20.802], [10.488, 4.391, 20.787], [2.462, 6.007, 19.093], [8.806, 10.359, 17.007], [7.711, 9.496, 18.966], [10.265, 9.591, 24.185], [4.006, 6.051, 20.474], [0.914, 7.84, 24.606], [0.909, 0.844, 24.607], [5.015, 2.592, 24.185], [0.45, 7.262, 17.431], [0.913, 4.34, 24.606], [7.911, 2.589, 19.151], [3.722, 7.843, 24.548], [3.904, 9.707, 20.494], [10.264, 2.593, 24.183], [6.623, 7.646, 19.123], [5.185, 0.824, 20.772], [6.596, 0.962, 19.192], [6.489, 9.591, 22.786], [9.012, 6.094, 22.597], [7.374, 5.206, 13.546], [0.498, 9.313, 15.613], [5.414, 2.362, 15.568], [7.559, 2.569, 12.987], [10.09, 7.591, 15.902], [2.584, 2.475, 19.163], [10.083, 5.097, 18.484], [4.556, 9.107, 17.013], [1.862, 4.004, 17.156], [7.95, 7.824, 20.937], [7.87, 6.087, 19.002], [9.209, 4.388, 16.989], [10.236, 3.049, 16.093], [0.37, 7.044, 14.202], [4.659, 9.988, 15.461], [6.846, 10.157, 13.625], [5.348, 5.933, 18.934], [1.447, 1.274, 17.169], [2.764, 5.498, 14.312], [1.269, 0.97, 19.195]]}, "structure_after_r2SCAN": {"cell_angstrom": [10.5, 10.5, 30.0], "elements": "Si Si O O Si O O Si O Si Si Si O O O O Si Si O O O O Si O O O O O Si O Si O O O O O Si O Si O Si O O O O O O O O O Si O Si Si Si Si O Si O O O O O Si Si O O O O O O Si O O O O O O Hf O O O O O Hf O O Hf O Hf O O Hf O O O Hf Hf O Hf Hf O O Hf O O O O Hf Hf O Hf Hf Hf O O O O Hf O O O O O O O Hf O Hf Hf O O Hf O O O O Hf Hf Hf O Hf O O Rb O Rb O Ta O O Ta O O O Ta O O O Rb O O Rb Ta", "tags": "10011110111001011101001010100101101010011100011111101000111000010011101011221221211222222111112112122221121222212121111222111111212221212121112211111111111111111111", "positions_angstrom": [[1.788, 2.715, 16.405], [10.06, 7.42, 6.489], [2.42, 7.739, 7.627], [3.212, 8.068, 9.987], [10.789, 10.242, 14.399], [0.78, 3.351, 9.772], [6.47, 4.788, 10.733], [6.4, 3.985, 7.035], [5.23, 10.448, 10.767], [2.374, 1.869, 13.444], [8.387, 2.154, 11.632], [7.18, 6.887, 6.183], [9.618, 8.591, 7.541], [5.051, 2.446, 10.949], [2.889, 2.609, 8.551], [0.92, 9.442, 10.089], [0.549, 3.22, 11.38], [7.733, 4.482, 9.79], [6.654, 5.325, 6.093], [10.511, 4.733, 11.725], [2.307, 5.9, 5.832], [6.117, 7.909, 5.452], [5.086, 4.074, 11.307], [0.992, 3.598, 7.025], [4.01, 4.529, 10.161], [8.722, 7.001, 5.623], [9.582, 7.123, 11.945], [6.251, 1.048, 8.599], [8.091, 9.01, 7.906], [8.382, 3.136, 10.33], [3.432, 8.661, 8.478], [2.65, 0.918, 10.62], [1.364, 0.641, 13.639], [0.709, 1.144, 8.473], [8.816, 5.692, 9.897], [4.889, 4.062, 7.605], [10.07, 6.025, 10.83], [2.571, 5.163, 8.306], [4.986, 8.916, 6.077], [1.631, 7.977, 12.132], [1.697, 0.228, 9.464], [10.06, 9.294, 13.262], [0.806, 8.001, 5.585], [0.138, 6.085, 7.25], [6.625, 2.439, 6.454], [9.135, 8.47, 16.619], [7.71, 0.791, 11.008], [2.492, 2.624, 14.893], [9.867, 5.658, 16.056], [0.79, 6.748, 10.032], [1.664, 8.037, 10.51], [2.778, 10.134, 8.47], [0.189, 7.856, 12.883], [1.266, 2.675, 8.36], [3.678, 4.028, 8.671], [6.469, 0.862, 6.974], [4.875, 4.473, 12.802], [4.163, 1.134, 11.263], [10.035, 2.015, 11.762], [7.447, 4.266, 8.234], [7.717, 10.283, 6.918], [4.834, 8.659, 7.683], [3.55, 8.438, 5.39], [6.662, 0.199, 9.938], [1.484, 5.181, 7.08], [7.299, 7.582, 7.668], [1.834, 2.98, 12.364], [7.528, 9.416, 9.382], [9.624, 0.502, 15.19], [5.354, 0.035, 6.05], [3.781, 1.252, 12.864], [2.321, 7.546, 6.012], [3.385, 4.509, 20.924], [7.819, 4.354, 17.164], [4.453, 4.545, 24.568], [6.898, 8.039, 24.616], [3.712, 8.314, 17.339], [7.218, 6.287, 22.804], [8.335, 1.04, 23.084], [6.631, 8.237, 17.24], [4.497, 6.284, 22.608], [8.604, 4.541, 20.939], [3.36, 8.034, 20.866], [9.752, 9.787, 22.607], [8.335, 4.538, 23.09], [9.706, 8.04, 24.565], [4.452, 1.04, 24.559], [3.086, 8.036, 23.086], [6.893, 1.035, 24.609], [2.1, 4.397, 19.183], [2.954, 9.94, 19.173], [5.556, 10.428, 18.625], [9.901, 9.754, 20.42], [11.078, 7.975, 20.03], [9.699, 1.042, 24.56], [11.211, 0.958, 20.756], [2.356, 8.002, 18.879], [11.0, 6.287, 24.193], [7.803, 0.984, 17.264], [3.086, 4.539, 23.09], [5.751, 9.785, 24.188], [7.217, 2.79, 22.802], [1.972, 9.788, 22.806], [7.235, 4.552, 19.283], [0.814, 2.724, 19.003], [6.897, 4.534, 24.62], [6.112, 2.837, 18.955], [9.745, 2.793, 22.608], [5.749, 6.286, 24.196], [3.083, 1.039, 23.088], [4.496, 2.795, 22.609], [9.972, 6.212, 20.459], [8.338, 8.037, 23.089], [4.764, 2.784, 20.552], [1.967, 6.287, 22.799], [8.641, 1.064, 20.854], [5.834, 8.217, 20.437], [10.82, 10.409, 18.566], [10.03, 2.822, 20.568], [9.704, 4.545, 24.566], [4.499, 9.785, 22.603], [1.966, 2.788, 22.798], [3.316, 1.074, 20.96], [5.872, 4.532, 20.834], [11.224, 4.571, 20.844], [3.151, 6.174, 19.069], [9.396, 10.407, 17.096], [8.37, 9.706, 19.026], [10.998, 9.787, 24.195], [4.663, 6.256, 20.487], [1.648, 8.035, 24.616], [1.642, 1.039, 24.617], [5.748, 2.788, 24.194], [1.26, 7.256, 17.365], [1.646, 4.535, 24.616], [8.754, 2.926, 18.99], [4.455, 8.038, 24.558], [4.614, 9.9, 20.51], [10.997, 2.788, 24.192], [7.307, 7.856, 19.123], [5.89, 1.018, 20.809], [7.287, 1.194, 19.208], [7.222, 9.786, 22.796], [9.745, 6.29, 22.607], [7.656, 5.19, 13.577], [0.934, 9.205, 15.471], [5.979, 2.495, 15.431], [7.691, 2.556, 12.972], [10.58, 7.47, 16.025], [3.293, 2.674, 19.144], [10.664, 5.194, 18.595], [5.196, 9.384, 17.05], [2.289, 4.087, 17.093], [8.658, 8.014, 20.945], [8.521, 6.28, 19.03], [9.664, 4.237, 17.275], [10.617, 2.882, 16.298], [0.454, 6.951, 14.174], [5.271, 10.25, 15.489], [7.231, 10.122, 13.584], [6.003, 6.168, 18.955], [2.122, 1.352, 17.221], [2.945, 5.514, 14.303], [1.99, 1.137, 19.236]]}, "run_times": ["melt and quench of 2 cells with the learned potential PET-MAD, 64 runs (164 atoms): 2,657 to 6,683 s each on 4 vCPUs (AMD EPYC, Intel Xeon).", "r²SCAN relaxation, 128 runs (164 atoms): 102 to 1,099 s each on 16 vCPUs (AMD EPYC, Intel Xeon).", "HSE06 single point, 4 runs (164 atoms): 450 to 1,037 s each on 16 vCPUs (AMD EPYC, Intel Xeon)."]}